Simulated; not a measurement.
{"formula": "LaRuO4F", "space_group": "C2/m", "property": "Mössbauer parameters", "of": {"nucleus": "99Ru"}, "method": {"name": "r²SCAN", "program": "dft", "known_error": "In our tests its isomer shifts missed 11 measured ones by 0.06 mm/s on average, of a range of 1.9."}, "notes": ["The parameters are for atoms at rest. Velocities are for the γ ray of 89.4 keV. The coupling is eQVzz, for the excited level's tabulated quadrupole moment Q of +231 mb (Stone, IAEA, INDC(NDS)-0833, 2021).", "The hyperfine field rests on the calculated magnetic order, leaves out its orbital and dipolar parts, which can be as large, and isn't given as a value. In our tests on two oxides, with parallel spins, it was 0.9 and 2.9 times the measured one.", "The isomer shift is against Ru metal, from the density at the nucleus by a straight line that is fitted to the measured shifts of 11 sites. Four of those are complex ions, which we calculated in salts of our own choice. We haven't compared this nucleus's calculated couplings with measured ones.", "The gradients are those of the magnetic state, whose order, uneven filling of the orbitals or slight distortion can give a site a gradient or an asymmetry that the structure's symmetry forbids.", "The gradient at Ru depends on how its open d shell is filled, which spin–orbit coupling, left out here, can change. In our tests on four salts of Fe with nearly degenerate d orbitals, the splittings were mostly 1.6 to 3 times too large.", "Where the asymmetry is near 1, the signs and Vzz's axis say little.", "The remaining notes are on the crystal's structure and ground state.", "r²SCAN can choose the wrong magnetic order, or give one to a crystal that really has none."], "caution": "The crystal's structure or ground state is in some doubt; see the notes after the results.", "values": {"sites": {"Ru": {"isomer_shift_mm_per_s": 0.44, "quadrupole_coupling_mm_per_s": 0.09, "Vzz_1e21_V_per_m2": 1.16, "asymmetry": 0.87, "Vzz_axis": "at 18° to its shortest bond (to O)", "contact_hyperfine_field_T": null}}}, "structure": {"cell": {"a": 9.836, "b": 7.543, "c": 7.105, "beta": 105.62}, "sites": [["La", "4i", 0.2045, 0, 0.1067], ["Ru", "4i", 0.3518, 0, 0.7142], ["O", "4i", 0.2509, 0, 0.4736], ["O", "4i", 0.4676, 0, 0.2591], ["O", "8j", 0.1962, 0.3257, 0.1425], ["F", "4i", 0.0163, 0, 0.8249]], "relaxed_in": "r²SCAN", "starting_structure": "a calculated one from the Alexandria database"}, "ground_state": {"method": "r²SCAN", "program": "dft", "energy_above_hull_meV_per_atom": 94, "magnetic_order": "antiferromagnetic"}, "notes_on_the_results": {"notes": ["At Ru the calculation gives a contact hyperfine field of size 25.3 T.", "By Löwdin's projections, Ru's d orbitals hold 5.92 electrons, and dxy + dx²−y² − (dxz + dyz)/2 − dz² is +0.14, with z along the axis of Vzz. These counts move charge from anions to cations, so they compare only between sites with like neighbours, and to about 0.03 electron. A positive imbalance makes Vzz more positive, but uneven p orbitals, which aren't counted, often outweigh it.", "The remaining notes are on the crystal's structure and ground state.", "Without a U, the gap in r²SCAN of a compound with moments on an open d shell can be several times too narrow.", "The ground state leaves out spin–orbit coupling, which is strong on Ru, and can change or remove the moments, and with them the order and any gap."]}, "run_times": {"this_property": ["r²SCAN single point with electric field gradients (28 atoms, 80 k-points, spin-polarised): 29 s on 16 vCPUs (AMD EPYC).", "r²SCAN single point (28 atoms, 80 k-points, spin-polarised): 34 s on 16 vCPUs (Intel Xeon).", "Together these used 17 vCPU-minutes."]}}